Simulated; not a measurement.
{"formula": "Rb2NaCu2F7", "space_group": "I4/mmm", "property": "relaxed structure and formation energy", "method": {"name": "r²SCAN+U (U = 3 eV on Cu)", "program": "dft", "known_error": "On oxides, oxysalts and halides of mono- and divalent Cu in our tests, each left out of the fit of its elements' energies, it missed measured formation enthalpies by 0.02 eV per atom on average. Its competing phases and elements may have used any of our builds. Put on one zero, their energies agreed within 0.13 meV per atom in nine of ten, but about one magnetic run in fifty ended in another state."}, "notes": ["A learned potential took the relaxation's first steps, and DFT finished it. No distortion of lower symmetry was looked for, except any that an order of spins or orbitals brings, so the crystal may be unstable against one.", "The hull is built from a list of measured and predicted phases of these elements, in the same method. Most of those were relaxed by a learned potential and then loosely by DFT, which in a few left the potential's cell as it was.", "The energies of the metals with a U, and of O₂, F₂ and Cl₂, each have a shift that is fitted to measured formation enthalpies.", "A label such as F1 counts that element's sites, in the structure's order.", "The formation energy is relative to bcc Rb, bcc Na, Cu's fitted energy and F₂'s fitted energy.", "Our list of phases has no other structure of this formula, so none was compared.", "Its gap is called direct or indirect in the zone of the magnetic cell, which is twice as large as the crystal's primitive cell and folds its bands.", "In our tests on five chlorides and bromides, the gap in r²SCAN with a U was up to 1.5 eV too narrow. We have tested no fluoride, whose gap may be several eV too narrow.", "r²SCAN+U can choose the wrong magnetic order, or give one to a crystal that really has none."], "caution": "Some of these results are doubtful; see the notes after them.", "structure": {"cell": {"a": 4.141, "c": 20.704}, "sites": [["Rb", "4e", 0, 0, 0.1795], ["Na", "2a", 0, 0, 0], ["Cu", "4e", 0, 0, 0.4091], ["F", "2b", 0, 0, 0.5], ["F", "4e", 0, 0, 0.3171], ["F", "8g", 0, 0.5, 0.0859]], "relaxed_in": "r²SCAN+U (U = 3 eV on Cu)", "before_relaxation": {"source": "a calculated one from the Alexandria database", "space_group": "I4/mmm", "cell": {"a": 4.1, "c": 21.669}, "sites": [["Rb", "4e", 0, 0, 0.1822], ["Na", "2a", 0, 0, 0], ["Cu", "4e", 0, 0, 0.4092], ["F", "2b", 0, 0, 0.5], ["F", "4e", 0, 0, 0.3152], ["F", "8g", 0, 0.5, 0.0867]]}}, "values": {"formation_energy_eV_per_atom": -2.431, "energy_above_hull_meV_per_atom": 68, "band_gap_eV": 1.9, "gap_is_direct": true, "least_direct_gap_eV": 1.9, "density_g_per_cm3": 4.25, "volume_Å3_per_atom": 14.79, "magnetic_order": "antiferromagnetic", "kind_of_order_is_decided_in_this_method": true, "net_moment_μB_per_formula_unit": 0.0, "dimensions_of_bonding": 3, "is_polar": false, "nearest_neighbours_Å": {"Cu–F": 1.88, "Na–F": 2.73, "Rb–F": 2.84}, "neighbours": {"Rb": "9 F (4 at 2.84, 1 at 2.85 and 4 at 2.93 Å)", "Na": "12 F (8 at 2.73 and 4 at 2.93 Å) [NaF₁₂ cuboctahedron]", "Cu": "6 F (1 at 1.88, 1 at 1.91 and 4 at 2.07 Å) [CuF₆ octahedron, uneven bonds]", "F1": "2 Cu at 1.88 Å (180° apart) and 4 Na at 2.93 Å", "F2": "1 Cu at 1.91 Å and 5 Rb (1 at 2.85 and 4 at 2.93 Å)", "F3": "2 Cu at 2.07 Å (174° apart), 2 Na at 2.73 Å and 2 Rb at 2.84 Å"}, "shortest_distances_of_other_pairs_Å": {"Rb–Cu": 3.46, "Na–Cu": 3.48, "Rb–Na": 3.72, "Cu–Cu": 3.76}, "lowest_mixture_of_other_formulas": [{"formula": "RbCuF3", "space_group": "I4/mcm", "share_of_atoms": 0.833, "formation_energy_eV_per_atom": -2.406, "structure_is_from": "the Materials Project"}, {"formula": "NaF", "space_group": "Fm-3m", "share_of_atoms": 0.167, "formation_energy_eV_per_atom": -2.962, "structure_is_from": "the Materials Project"}], "energy_above_that_mixture_meV_per_atom": 68}, "notes_on_the_results": {"notes": ["Through its 12 F, Na shares faces with 4 Na and 8 Cu, and corners with 4 Na. Through its 6 F, Cu shares faces with 4 Na, and corners with 5 Cu (Cu–F–Cu 174 to 180°). That count leaves out Rb.", "In rougher runs, whose k-points may differ, another magnetic order lies only 2.8 meV per Cu above the one that is given, and has a gap in r²SCAN+U that is about 0.5 eV narrower.", "Occupations of the d shells' natural orbitals, out of 1 for each spin, with U = 3 eV on Cu: Cu, majority 1.00 × 3, 0.99 × 2 and minority 1.00 × 3, 0.99, 0.20.", "The electrons with a U may settle in several states, and this is the lowest that a search found in this cell."]}, "run_times": {"relaxation_and_ground_state": ["The learned potential PET-MAD, first guess at the structure, which DFT may not use (12 atoms): 13 s on 4 vCPUs (AMD EPYC).", "r²SCAN+U single point, 13 runs: from 11 s (12 atoms, 64 k-points, light settings) to 38 s (24 atoms, 20 k-points, spin-polarised, light settings) on 4 vCPUs (Intel Xeon), summing to 5.4 min.", "r²SCAN+U single point, 3 runs (24 atoms, spin-polarised): from 13 s (36 k-points, light settings) to 35 s (160 k-points) on 16 vCPUs (Intel Xeon), summing to 65 s.", "r²SCAN+U search for the lowest filling of the orbitals, 2 runs (spin-polarised, light settings): 19 s (24 atoms, 15 k-points) and 44 s (12 atoms, 25 k-points) on 4 vCPUs (Intel Xeon).", "r²SCAN+U relaxation, 2 runs (spin-polarised): 18 s (24 atoms, 32 k-points, 5 steps) and 22 s (12 atoms, 100 k-points, 6 steps) on 16 vCPUs (Intel Xeon).", "r²SCAN+U single point with band energies, 2 runs (24 atoms, 160 k-points, spin-polarised): 12 s (bands at 10 k-points) and 44 s (bands at 74 k-points) on 16 vCPUs.", "Together these used 69 vCPU-minutes."]}}